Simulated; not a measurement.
{"formula": "K2CN2", "space_group": "C2/m", "property": "phonon spectrum", "method": {"name": "harmonic phonons by finite displacements in r²SCAN", "program": "The DFT code for the forces and phonopy 4.13 for the interpolation, with our own scripts for the force constants and sums", "known_error": "In our tests of r²SCAN on insulators without moments, the highest optical frequency at Γ, without any longitudinal shift, was typically 1.3% from the measured one (91 crystals) and the entropy at 298 K 1.2% (62), with nine in ten within about 6 and 4%, but one soft polar mode was 30% too low."}, "notes": ["The force constants are from frozen waves at 24 distinct wavevectors, on a superlattice that is at least 16 Å across.", "The LO–TO splitting is from Born charges and ε∞ found by perturbation theory with r²SCAN.", "The optical frequencies at Γ are without the shift of the longitudinal modes.", "The sums over the modes are given whether or not the crystal survives to each temperature, and leave out anharmonicity and thermal expansion.", "An instability between the calculated wavevectors could be missed, as could a weak one to a uniform strain.", "The Debye temperature is that of a Debye spectrum with the same mean frequency, and can lie far from the usual one, which rests on the sound waves.", "The dispersion's lines are in the reciprocal axes of the conventional cell, and run from Γ up to the wave that doubles the primitive cell. A point with * is interpolated, which is least sure for the lowest branches, and can make a real mode imaginary. At ζ = 0 the longitudinal modes have their shift for that direction.", "Wavevectors q are in the reciprocal axes of the conventional cell.", "The remaining notes are on the crystal's structure and ground state.", "The gap in r²SCAN is typically 20 to 30% too narrow, by our tests."], "caution": "The crystal's structure or ground state is in some doubt; see the notes after the results.", "values": {"has_imaginary_modes": false, "highest_frequency_cm-1": 2098, "optical_frequencies_at_gamma_cm-1": [86, 112, 159, 163, 180, 183, 191, 203, 662, 689, 1271, 2013], "highest_longitudinal_frequency_at_gamma_cm-1": 2098, "frequencies_at_zone_boundary_cm-1": {"q = (0, 0, 1/2)": [43, 65, 68, 79, 130, 143, 176, 186, 201, 203, 216, 662, 689, 1272, 2082], "q = (1, 0, 0)": [73, 82, 90, 143, 144, 158, 168, 177, 198, 202, 206, 665, 691, 1270, 1999], "q = (1/2, 1/2, 1/2)": [84, 96, 108, 117, 126, 158, 161, 186, 191, 225, 232, 664, 690, 1271, 2002], "q = (1, 0, 1/2)": [87, 94, 114, 138, 139, 145, 171, 183, 196, 202, 208, 665, 691, 1270, 1993], "q = (1/2, 1/2, 0)": [102, 102, 118, 118, 133, 159, 159, 177, 183, 223, 242, 664, 690, 1271, 2006]}, "dispersion_cm-1": {"(ζ, 0, 0)": {"ζ = 0": [0, 0, 0, 86, 112, 163, 174, 180, 183, 203, 264, 662, 690, 1271, 2065], "ζ = 1/4*": [31, 48, 75, 95, 119, 150, 178, 182, 187, 205, 252, 663, 690, 1271, 2052], "ζ = 1/2": [59, 94, 117, 118, 128, 137, 177, 190, 193, 206, 224, 664, 690, 1271, 2030], "ζ = 3/4*": [77, 91, 110, 130, 137, 155, 174, 192, 195, 200, 207, 665, 691, 1271, 2009], "ζ = 1": [73, 82, 90, 143, 144, 158, 168, 177, 198, 202, 206, 665, 691, 1270, 1999]}, "(0, ζ, 0)": {"ζ = 0": [0, 0, 0, 86, 112, 159, 163, 180, 191, 203, 280, 665, 689, 1271, 2013], "ζ = 1/4*": [29, 38, 77, 102, 120, 159, 165, 178, 192, 207, 268, 666, 689, 1271, 2006], "ζ = 1/2": [46, 66, 114, 135, 139, 152, 166, 176, 196, 213, 232, 666, 690, 1271, 1995], "ζ = 3/4*": [63, 83, 99, 141, 152, 163, 166, 176, 198, 200, 211, 665, 691, 1270, 1995], "ζ = 1": [73, 82, 90, 143, 144, 158, 168, 177, 198, 202, 206, 665, 691, 1270, 1999]}, "(0, 0, ζ)": {"ζ = 0": [0, 0, 0, 86, 112, 163, 180, 182, 183, 203, 258, 662, 689, 1271, 2082], "ζ = 1/8*": [14, 19, 44, 84, 110, 159, 178, 183, 185, 203, 254, 662, 689, 1271, 2082], "ζ = 1/4": [26, 37, 79, 79, 110, 148, 175, 184, 190, 203, 245, 662, 689, 1271, 2082], "ζ = 3/8*": [37, 55, 72, 85, 126, 138, 174, 185, 195, 203, 230, 662, 689, 1272, 2082], "ζ = 1/2": [43, 65, 68, 79, 130, 143, 176, 186, 201, 203, 216, 662, 689, 1272, 2082]}}, "density_of_states": {"bin_width_cm-1": 200, "percent_of_modes": [60, 13, 0, 13, 0, 0, 7, 0, 0, 2, 5]}, "mean_frequency_cm-1": 419, "mean_frequency_by_element_cm-1": {"K": 127, "C": 844, "N": 498}, "debye_temperature_of_the_mean_frequency_K": 804, "widest_gap_cm-1": 721, "branch_groups": [{"branches": 11, "range_cm-1": [0, 294], "kinetic_energy_percent": {"K": 55, "N": 38}}, {"branches": 1, "range_cm-1": [662, 666], "kinetic_energy_percent": {"C": 69, "N": 31}}, {"branches": 1, "range_cm-1": [689, 691], "kinetic_energy_percent": {"C": 75, "N": 24}}, {"branches": 1, "range_cm-1": [1270, 1272], "kinetic_energy_percent": {"N": 100}}, {"branches": 1, "range_cm-1": [1993, 2098], "kinetic_energy_percent": {"C": 70, "N": 30}}], "zero_point_energy_meV_per_atom": 77.9, "vibrational_free_energy_meV_per_atom": {"50 K": 78, "100 K": 75, "200 K": 60, "298 K": 36, "600 K": -72, "1000 K": -267}, "vibrational_entropy_J_per_K_mol_atoms": {"50 K": 2.6, "100 K": 9.0, "200 K": 19.4, "298 K": 26.6, "600 K": 41.0, "1000 K": 52.5}, "isochoric_heat_capacity_J_per_K_mol_atoms": {"50 K": 5.8, "100 K": 12.5, "200 K": 17.1, "298 K": 19.0, "600 K": 21.9, "1000 K": 23.4}, "isochoric_specific_heat_at_298_K_J_per_g_K": 0.806, "mean_on_site_force_constant_N_per_m": {"K": 42, "C": 833, "N": 445}, "rms_displacement_along_one_axis_at_298_K_Å": {"K": 0.138, "C": 0.118, "N": 0.142}, "rms_displacement_along_one_axis_at_0_K_Å": {"K": 0.063, "C": 0.063, "N": 0.075}, "rms_displacement_by_axis_at_298_K_Å": {"K": {"a": 0.131, "b": 0.143, "c": 0.138}, "C": {"a": 0.111, "b": 0.116, "c": 0.12}, "N": {"a": 0.144, "b": 0.147, "c": 0.143}}}, "structure": {"cell": {"a": 5.784, "b": 5.686, "c": 5.74, "beta": 108.41}, "sites": [["K", "4i", 0.3239, 0, 0.7127], ["C", "2a", 0, 0, 0], ["N", "4i", 0.1606, 0, 0.2021]], "relaxed_in": "r²SCAN", "starting_structure": "a calculated one from the Materials Project"}, "ground_state": {"method": "r²SCAN", "program": "dft", "energy_above_hull_meV_per_atom": 0, "magnetic_order": "none"}, "notes_on_the_results": {"notes": ["The zone's boundary is listed only where a wave doubles the cell. The softest mode there has 80% of its kinetic energy on K and 20% on N, and moves the atoms mostly along b. K moves furthest.", "The remaining notes are on the crystal's structure and ground state.", "Learned potentials relaxed some other structures of this formula and put them higher, and DFT didn't calculate them, so one may still be lower."]}, "run_times": {"this_property": ["r²SCAN single point, 167 runs: from 5 s (5 atoms, 128 k-points) to 34 s (20 atoms, 32 k-points) on 4 vCPUs (AMD EPYC), summing to 48 min.", "r²SCAN DFPT permittivity and Born charges with their ground state (5 atoms, 96 k-points, further k-points of its own for the field's response): 12 s on 4 vCPUs (AMD EPYC).", "phonopy, phonon spectrum and thermal properties from given force constants (5 atoms): 2 s on 4 vCPUs (AMD EPYC).", "phonopy, phonon density of states from given force constants (5 atoms): 2 s on 4 vCPUs (AMD EPYC).", "phonopy, phonon dispersion from given force constants (5 atoms): 2 s on 4 vCPUs (AMD EPYC).", "Together these used 3.2 vCPU-hours."]}}